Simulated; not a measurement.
{"formula": "TiTaMoMn", "space_group": "F-43m", "property": "magnetic ground state among collinear orders", "method": {"name": "r²SCAN", "program": "dft", "known_error": "On metals of V to Ni other than oxides and halides in our tests, it told rightly whether a magnet has a net moment or is an antiferromagnet in 82 of 96, made strong magnets' net moments 14% too large on average, and gave moments to 13 of 22 that have no magnetic order. Its competing phases and elements may have used any of our builds. Put on one zero, their energies agreed within 0.13 meV per atom in nine of ten, but about one magnetic run in fifty ended in another state."}, "notes": ["The moments are spins alone, and a site's is that within a sphere whose radius is about 0.4 of its atom's shortest bond.", "The values with spin–orbit coupling rest on a further run, with no atom moved and the spins started along c. All the others leave it out.", "Plain r²SCAN's moments in the antiferromagnetic metals that we tested were about right where the measured ones are large, but 1 to 2 μB too high where those are about 2 μB or less. Plain r²SCAN also gives moments, small or large, to many metals that have no magnetic order."], "caution": "Some of these results are doubtful; see the notes after them.", "values": {"magnetic_order": "antiferromagnetic", "kind_of_order_is_decided_in_this_method": false, "net_moment_μB_per_formula_unit": 0.0, "site_moments_μB": {"Ti": [0.54, -0.54, 0.0], "Ta": [0.37, -0.37, 0.0], "Mo": [0.19, -0.19], "Mn": [2.51, -2.51]}, "with_spin_orbit": {"sizes_of_spin_moments_μB": {"Ti": {"from": 0.0, "to": 0.54}, "Ta": {"from": 0.0, "to": 0.36}, "Mo": 0.19, "Mn": 2.5}}, "without_it_on_the_same_k_points": {"sizes_of_spin_moments_μB": {"Ti": {"from": 0.0, "to": 0.54}, "Ta": {"from": 0.0, "to": 0.37}, "Mo": 0.19, "Mn": 2.49}}, "list_of_orders": [{"order": "parallel spins", "energy_meV_per_magnetic_atom": 0}, {"order": "the ground state's order (spins opposed in 1/3 of the Mn–Mn pairs at 4.44 Å and 1/3 at 6.28 Å)", "energy_meV_per_magnetic_atom": 3.5}, {"order": "spins opposed in 2/3 of the Mn–Mn pairs at 4.44 Å and none at 6.28 Å", "energy_meV_per_magnetic_atom": 15.3}, {"order": "spins opposed in 2/3 of the Mn–Mn pairs at 4.44 Å and 1/3 at 6.28 Å", "energy_meV_per_magnetic_atom": 26}]}, "structure": {"cell": {"a": 6.275}, "sites": [["Ti", "4a", 0, 0, 0], ["Ta", "4b", 0.5, 0.5, 0.5], ["Mo", "4c", 0.25, 0.25, 0.25], ["Mn", "4d", 0.75, 0.75, 0.75]], "relaxed_in": "r²SCAN", "starting_structure": "a calculated one from the Alexandria database"}, "ground_state": {"method": "r²SCAN", "program": "dft", "energy_above_hull_meV_per_atom": 71}, "notes_on_the_results": {"notes": ["By their coarse meshes of k-points, the list's energies can be several meV off.", "The magnetic order is undecided, since the lowest states are too close to rank with confidence. One of them has a net moment of 1.6 μB per formula unit, and the values are for another. Spins are opposed in 1/3 of the Mn–Mn pairs at 4.44 Å and in 1/3 at 6.28 Å. The spins form (100) layers 3.1 Å apart, two up and two down.", "This is the lowest state found from ten collinear starts. The list's distances and energies, per Mn, are from rougher runs with fewer k-points, on the structure relaxed from parallel spins. With the two compared states relaxed and with the full k-points, this state lies 1.0 meV per Mn below parallel spins. The list leaves out further states, from +45 up.", "In its magnetic order, a distortion strains the crystal by up to 0.2%, which is averaged out in the structure that is given."]}}